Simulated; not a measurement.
{"material": "amorphous Hf₅₈Sr₂₉Al₇Zr₆ oxide", "family": "amorphous high-κ oxides", "design": {"base": "Hf", "second": "Al", "second_percent": 7, "third": "Zr", "third_percent": 6, "fourth": "Sr", "fourth_percent": 29, "nitrogen": 0}, "nominal_atomic_percent": {"Al": 2.62, "Hf": 21.68, "O": 62.62, "Sr": 10.84, "Zr": 2.24}, "method": "One cell of this glass, which learned potentials quenched from the melt and DFT then relaxed. One cell's values scatter about the glass's. Springs kept the hot anions from pairing. So fast a quench leaves more disorder than a real glass has, and the composition may really crystallise or unmix. VASP then calculated the cells in r²SCAN+rVV10 at one k-point, without spin. A learned potential proposes how the ions follow a strain or a field, and directions in which it slides are pinned. That can leave one cell's modulus a fifth too high. The moduli are Voigt's averages, an upper bound. Neighbours are counted within 1.32 times the cation's usual distance to its three nearest anions, and their means are over the cations. The mean bond length averages each kind of bond's median. The formation energy is from the elements' crystals and molecules, with no correction. The electrons' responses are plain r²SCAN's. The spectrum is of independent electrons on a finer mesh, with the empty bands raised by HSE06's shift. Tauc's line is fitted where α is 30,000 to 200,000 per cm, and no gap is given where it ends well below the cells' lowest transitions. The index is at 633 nm, from ε∞ in a finite field, with that spectrum's dispersion.", "check_against_measurements": {"summary": "Against measurements on dense films and bulk glasses of oxides and oxynitrides, this method's mean error, and its root-mean-square error in a change, were: density 1% low and 5% (45 cases); Young's modulus 18% low and 21% (29 cases); index 1% high and 3% (34 cases); dielectric constant κ 3% low and 37% (76 cases); Tauc gap 13% low and 23% (31 cases, and 1 with no value). Over amorphous materials of all sorts, they were 1% high and 2% for 50 bond lengths, and 1% high and 13% for 53 coordination numbers. No formation energy or thermal conductivity was compared.", "properties": {"density": {"bar": "met", "least_change_taken_as_resolved": "12%"}, "Young's modulus": {"bar": "missed, with an error in a change of 21% (23% among films), against a bar of 11% and 64% for predicting no change", "least_change_taken_as_resolved": "26%"}, "refractive index": {"bar": "missed, with an error in a change of 4.1% among films, against a bar of 3.5% and 19% for predicting no change", "least_change_taken_as_resolved": "7%"}, "dielectric constant κ": {"bar": "missed, with an error in a change of 37% (45% among films), against a bar of 15% and 90% for predicting no change", "least_change_taken_as_resolved": "57%"}, "Tauc gap": {"bar": "missed, with an error in a change of 23%, against a bar of 9% and 39% for predicting no change", "least_change_taken_as_resolved": "26%"}, "mean bond length": {"bar": "missed, with an error in a change of 2.7% among films, against a bar of 2% and 22% for predicting no change", "least_change_taken_as_resolved": "4%"}, "mean coordination number": {"bar": "missed, with an error in a change of 13% (15% among films), against a bar of 10% and 69% for predicting no change", "least_change_taken_as_resolved": "17%"}}}, "atoms_in_the_cell": {"Al": 2, "Hf": 22, "O": 62, "Sr": 11, "Zr": 2}, "density_g_per_cm3": 7.348, "youngs_modulus_gpa": 95.838, "mean_coordination": 6.27, "mean_bond_length_angstrom": 2.246, "formation_energy_ev_per_atom": -3.574, "static_dielectric_constant": 16.317, "refractive_index": 1.962, "tauc_gap_ev": 5.22, "bulk_modulus_gpa": 73.661, "shear_modulus_gpa": 37.345, "electronic_dielectric_constant": 3.743, "hse06_gap_between_levels_at_gamma_ev": 5.127, "failures": [], "structure_from_the_learned_potential": {"cubic_cell_side_angstrom": 11.21, "positions_angstrom": {"Al": [[2.075, 6.032, 10.567], [3.212, 8.82, 0.417]], "Hf": [[5.882, 3.347, 7.205], [6.627, 1.58, 4.157], [10.067, 8.943, 6.429], [6.083, 9.231, 2.302], [7.281, 0.294, 8.224], [10.143, 0.637, 5.553], [3.651, 3.426, 4.794], [8.929, 7.452, 4.08], [3.174, 6.21, 7.232], [2.477, 3.694, 1.685], [0.404, 1.357, 0.561], [7.034, 0.904, 0.048], [1.104, 6.084, 4.874], [4.345, 9.205, 8.269], [1.014, 9.987, 3.378], [10.377, 6.711, 9.251], [7.088, 10.004, 5.384], [8.999, 3.105, 1.769], [4.798, 5.376, 9.903], [4.164, 0.321, 5.893], [7.993, 6.112, 0.995], [0.343, 2.962, 4.044]], "O": [[4.49, 3.903, 2.888], [10.669, 2.458, 6.085], [9.549, 1.45, 0.77], [5.867, 0.712, 9.615], [6.477, 5.284, 10.949], [0.058, 10.579, 6.629], [10.257, 4.967, 8.413], [6.153, 0.526, 6.268], [1.747, 3.973, 5.397], [6.505, 3.223, 5.243], [0.207, 3.043, 1.923], [3.368, 7.011, 0.112], [0.858, 1.144, 9.862], [10.348, 9.593, 4.276], [2.391, 1.858, 0.794], [4.546, 1.617, 4.269], [2.975, 8.25, 7.043], [6.311, 9.579, 8.345], [7.484, 2.848, 0.05], [0.267, 0.769, 4.089], [4.836, 8.197, 3.601], [0.318, 10.913, 1.653], [5.175, 1.663, 0.731], [9.482, 4.716, 0.621], [4.099, 4.377, 0.41], [3.454, 10.951, 7.703], [4.428, 4.759, 6.448], [9.305, 7.191, 2.137], [6.577, 7.556, 1.292], [3.898, 2.234, 6.583], [5.88, 10.8, 3.752], [1.493, 4.66, 0.22], [8.742, 6.868, 10.328], [3.266, 6.476, 5.119], [4.801, 6.978, 8.505], [2.767, 5.338, 9.093], [7.199, 1.911, 2.305], [2.771, 10.505, 4.524], [7.057, 4.903, 7.474], [5.063, 9.395, 6.019], [8.317, 11.174, 9.855], [7.287, 10.39, 1.087], [10.48, 7.185, 5.447], [2.176, 9.183, 1.829], [3.164, 9.384, 9.922], [5.028, 3.636, 9.07], [8.262, 0.424, 4.602], [8.134, 8.321, 6.004], [2.298, 2.538, 3.445], [10.835, 4.95, 4.092], [2.043, 5.329, 2.934], [10.439, 8.436, 8.293], [4.636, 9.663, 1.011], [7.515, 2.256, 7.869], [0.663, 7.036, 10.456], [7.745, 6.052, 4.505], [1.467, 8.106, 4.21], [8.666, 10.625, 6.804], [7.699, 9.03, 3.636], [9.452, 2.689, 3.691], [7.371, 4.561, 2.153], [1.244, 6.011, 6.916]], "Sr": [[7.44, 8.89, 10.339], [4.278, 6.301, 2.366], [9.185, 10.867, 2.44], [8.27, 4.066, 9.427], [3.69, 0.452, 2.291], [6.256, 6.68, 6.208], [3.675, 1.599, 9.864], [0.897, 3.606, 7.748], [8.832, 4.245, 5.626], [1.091, 10.233, 8.783], [0.085, 5.963, 1.651]], "Zr": [[3.401, 8.51, 4.934], [5.852, 3.518, 1.208]]}}, "structure_relaxed_by_dft": {"cubic_cell_side_angstrom": 11.141, "positions_angstrom": {"Al": [[2.067, 5.851, 10.424], [3.0, 8.63, 0.397]], "Hf": [[5.86, 3.354, 7.193], [6.589, 1.597, 4.15], [9.964, 8.924, 6.394], [6.001, 9.138, 2.264], [7.269, 0.339, 8.143], [10.036, 0.667, 5.462], [3.666, 3.458, 4.811], [8.885, 7.407, 4.05], [3.114, 6.161, 7.243], [2.424, 3.709, 1.715], [0.394, 1.399, 0.541], [7.063, 0.948, 0.035], [1.042, 6.042, 4.929], [4.325, 9.158, 8.255], [0.968, 9.834, 3.333], [10.441, 6.58, 8.926], [6.993, 9.925, 5.308], [8.998, 3.118, 1.833], [4.795, 5.393, 9.884], [4.126, 0.328, 5.858], [8.039, 6.069, 0.957], [0.346, 2.964, 4.076]], "O": [[4.466, 3.936, 2.901], [10.688, 2.42, 6.05], [9.464, 1.405, 0.81], [5.892, 0.839, 9.514], [6.468, 5.275, 10.911], [0.052, 10.526, 6.532], [10.182, 4.777, 8.206], [6.12, 0.555, 6.222], [1.746, 4.018, 5.448], [6.409, 3.261, 5.203], [0.18, 2.95, 1.971], [3.371, 6.865, 11.128], [0.821, 1.313, 9.721], [10.269, 9.432, 4.184], [2.373, 1.881, 0.788], [4.514, 1.63, 4.266], [2.937, 8.218, 7.019], [6.287, 9.554, 8.365], [7.511, 2.89, 0.081], [0.221, 0.7, 4.007], [4.942, 8.03, 3.751], [0.464, 10.851, 1.575], [5.181, 1.674, 0.72], [9.557, 4.728, 0.747], [4.057, 4.354, 0.423], [3.406, 10.909, 7.681], [4.405, 4.74, 6.443], [9.263, 7.264, 2.082], [6.572, 7.542, 1.197], [3.878, 2.236, 6.587], [5.793, 10.735, 3.716], [1.393, 4.629, 0.267], [8.857, 6.67, 10.148], [3.205, 6.408, 5.15], [4.713, 6.965, 8.467], [2.792, 5.103, 9.013], [7.152, 1.928, 2.301], [2.749, 10.394, 4.407], [7.003, 4.942, 7.439], [4.996, 9.401, 6.042], [8.34, 0.01, 9.764], [7.141, 10.313, 1.021], [10.372, 7.11, 5.496], [1.754, 8.615, 1.684], [3.124, 9.342, 9.903], [5.104, 3.633, 9.073], [8.184, 0.365, 4.508], [8.038, 8.261, 5.938], [2.288, 2.554, 3.485], [10.745, 4.914, 4.094], [1.988, 5.329, 2.942], [10.258, 8.458, 8.273], [4.284, 9.435, 1.297], [7.573, 2.289, 7.729], [0.752, 6.944, 10.163], [7.731, 5.974, 4.442], [1.446, 8.027, 4.248], [8.598, 10.568, 6.719], [7.627, 8.961, 3.571], [9.365, 2.629, 3.784], [7.381, 4.563, 2.154], [1.143, 6.094, 7.033]], "Sr": [[7.681, 8.819, 10.183], [4.194, 6.321, 2.327], [9.124, 10.71, 2.373], [8.236, 4.085, 9.367], [3.663, 0.524, 2.293], [6.154, 6.604, 6.023], [3.69, 1.69, 9.813], [0.93, 3.368, 7.808], [8.822, 4.247, 5.735], [1.078, 10.244, 8.704], [0.264, 6.375, 1.562]], "Zr": [[3.384, 8.441, 4.955], [5.847, 3.535, 1.218]]}}, "run_times": ["melt and quench on the learned potential PET-MAD-S 1.6, 6 runs (99 atoms): 5,068 to 9,404 s each on 4 vCPUs (AMD EPYC).", "r²SCAN+rVV10 relaxation in VASP, 6 runs (99 atoms): 296 to 876 s each on 16 vCPUs (Intel Xeon).", "r²SCAN response to a field in VASP, 4 runs (99 atoms): 1,063 to 2,208 s each on 16 vCPUs (AMD EPYC, Intel Xeon).", "r²SCAN+rVV10 force constants in VASP, 4 runs (99 atoms): 780 to 1,617 s each on 16 vCPUs (AMD EPYC).", "r²SCAN+rVV10 elastic constants in VASP, 6 runs (99 atoms): 918 to 1,954 s each on 16 vCPUs (AMD EPYC, Intel Xeon).", "HSE06 levels in VASP, 4 runs (99 atoms): 208 to 279 s each on 16 vCPUs (AMD EPYC, Intel Xeon).", "r²SCAN optical spectrum in VASP, 4 runs (99 atoms): 511 to 1,032 s each on 16 vCPUs (AMD EPYC, Intel Xeon)."]}